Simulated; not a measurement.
{"material": "amorphous Al₀.₅Zr₀.₅O₁.₅N₀.₁₇ on GaN", "family": "amorphous insulators on GaN and silicon carbide", "design": {"channel": "GaN", "host": "Zr", "guest": "Al", "share": 0.5, "nitrogen": 0.1}, "what": "one periodic stack of amorphous Al₀.₅Zr₀.₅O₁.₅N₀.₁₇ and GaN(0001), with two interfaces", "formula": "Al22Ga120Zr22H18N128O74", "method": "Quenched from the melt with the learned potential PET-MAD, and partly relaxed in r²SCAN with the channel's inner planes held. The barriers use this stack's line-up, HSE06 edges for the channel, and dielectric-dependent PBE0 edges for the vibrating glass. The channel is two mirrored halves, whose backs are capped with hydrogen and face each other across a gap.", "check_against_measurements": {"summary": "Barriers for holes were compared with 18 photoemission values from three groups, mostly of simple oxides on GaN. A change of insulator within one group's values was 0.63 eV off, against 1.03 eV for predicting no change, but among the metal oxides alone it was hardly better than predicting no change. Barriers for electrons failed the same check (1.6 eV off, no better than no change), and oxynitrides, the interface's own dipole and the other properties are unchecked.", "properties": {"barrier for holes": {"bar": "missed, with an error in a change of 0.63 eV, where 0.5 was allowed and predicting no change gives 1.03", "least_change_taken_as_resolved": "0.65 eV"}}, "failed": {"barrier for electrons": "an error in a change of 1.63 eV, against a bar of 0.50 and 1.60 for predicting no change"}}, "known_limit": "Against 12 measured cases on GaN and SiC, ten of this method's conduction edges were within about 0.8 eV, as often high as low. MgO's was about 3 eV too low, and that of an oxide of Al and Ti 1.5 eV too high. So a change in the barrier for electrons between insulators was no better than predicting none.", "caveats": ["By our own rule, a cell is partly crystallised if its cations' strongest Bragg peak is over half a perfect crystal's. Glassy ones have 0.15 to 0.4 of it, and some lie between.", "The hybrid's gaps of these glasses can miss those of real films by about 2 eV either way. Silica's is 9.9 eV against a measured 8.9 (Afanas'ev and Stesmans, 2000), and MgO's barriers on GaN are 2.3 eV for holes and 0.1 for electrons, against a measured 1.2 and 2.8 (Supardan and colleagues, 2019)."], "against_photoemission": "This very pair wasn't compared. In the check's Al₂O₃ on GaN, the insulator's conduction edge over the channel's valence edge is 0.13 eV above the median of 3 series of measurements (whose values span 0.8 eV), and the barrier for holes is within 0.1 eV of the median of 2 series of measurements (whose values span 0.8 eV). In the check's Al₀.₆₄Ti₀.₃₆O₁.₆₈ on GaN, the insulator's conduction edge over the channel's valence edge is 1.55 eV above one group's measured value, and the barrier for holes is 0.66 eV above one group's measured value. In the check's ZrO₂ on GaN, the insulator's conduction edge over the channel's valence edge is 0.32 eV below one group's measured value, and the barrier for holes is 0.75 eV above one group's measured value. Nitrogen moves the valence edge, and this design may miss by another amount.", "quench_ps": 13.8, "partly_crystallised": false, "strongest_bragg_peak_of_the_cations": 0.216, "barriers_ev": {"electrons": 1.147, "holes": 1.063}, "r2scan_gap_at_one_k_point_ev": 1.352, "largest_force_left_ev_angstrom": 0.105, "structure_from_learned_potential": {"lattice_angstrom": [[9.567, 5.524, 0.0], [-9.567, 5.524, 0.0], [0.0, 0.0, 45.47]], "sites_fractional": [["Ga", 0.0028, 0.5021, 0.6198], ["Ga", 0.1573, 0.8333, 0.6143], ["Ga", 0.9959, 0.005, 0.6196], ["Ga", 0.1675, 0.333, 0.6167], ["Ga", 0.3388, 0.6661, 0.6183], ["Ga", 0.3318, 0.1709, 0.6166], ["Ga", 0.498, 0.501, 0.6168], ["Ga", 0.666, 0.8329, 0.6169], ["Ga", 0.4994, 0.9989, 0.6163], ["Ga", 0.666, 0.3341, 0.6187], ["Ga", 0.8339, 0.6729, 0.6177], ["Ga", 0.8298, 0.1677, 0.6146], ["N", 0.1684, 0.6671, 0.6049], ["N", 0.3315, 0.0001, 0.6033], ["N", 0.1642, 0.1651, 0.6025], ["N", 0.3346, 0.5016, 0.6021], ["N", 0.4992, 0.8333, 0.6026], ["N", 0.5024, 0.3368, 0.6034], ["N", 0.665, 0.6651, 0.6028], ["N", 0.8289, 0.001, 0.6024], ["N", 0.6625, 0.1686, 0.6028], ["N", 0.8355, 0.503, 0.6053], ["N", 0.9938, 0.8373, 0.6017], ["N", 0.9994, 0.3364, 0.6034], ["Ga", 0.1672, 0.6659, 0.5607], ["Ga", 0.3335, 0.0003, 0.5601], ["Ga", 0.1657, 0.1657, 0.5602], ["Ga", 0.3339, 0.5004, 0.5598], ["Ga", 0.4999, 0.8329, 0.56], ["Ga", 0.5006, 0.3339, 0.5603], ["Ga", 0.6665, 0.6661, 0.5601], ["Ga", 0.8331, 0.9993, 0.56], ["Ga", 0.6659, 0.1671, 0.5598], ["Ga", 0.8341, 0.5007, 0.5612], ["Ga", 0.9984, 0.8343, 0.5596], ["Ga", 0.0006, 0.3344, 0.5602], ["N", 0.0, 0.5, 0.5459], ["N", 0.1667, 0.8333, 0.5459], ["N", 0.0, 0.0, 0.5459], ["N", 0.1667, 0.3333, 0.5459], ["N", 0.3333, 0.6667, 0.5459], ["N", 0.3333, 0.1667, 0.5459], ["N", 0.5, 0.5, 0.5459], ["N", 0.6667, 0.8333, 0.5459], ["N", 0.5, 0.0, 0.5459], ["N", 0.6667, 0.3333, 0.5459], ["N", 0.8333, 0.6667, 0.5459], ["N", 0.8333, 0.1667, 0.5459], ["Ga", 0.0, 0.5, 0.5028], ["Ga", 0.1667, 0.8333, 0.5028], ["Ga", 0.0, 0.0, 0.5028], ["Ga", 0.1667, 0.3333, 0.5028], ["Ga", 0.3333, 0.6667, 0.5028], ["Ga", 0.3333, 0.1667, 0.5028], ["Ga", 0.5, 0.5, 0.5028], ["Ga", 0.6667, 0.8333, 0.5028], ["Ga", 0.5, 0.0, 0.5028], ["Ga", 0.6667, 0.3333, 0.5028], ["Ga", 0.8333, 0.6667, 0.5028], ["Ga", 0.8333, 0.1667, 0.5028], ["N", 0.1667, 0.6667, 0.4887], ["N", 0.3333, 1.0, 0.4887], ["N", 0.1667, 0.1667, 0.4887], ["N", 0.3333, 0.5, 0.4887], ["N", 0.5, 0.8333, 0.4887], ["N", 0.5, 0.3333, 0.4887], ["N", 0.6667, 0.6667, 0.4887], ["N", 0.8333, 1.0, 0.4887], ["N", 0.6667, 0.1667, 0.4887], ["N", 0.8333, 0.5, 0.4887], ["N", 0.0, 0.8333, 0.4887], ["N", 1.0, 0.3333, 0.4887], ["Ga", 0.1667, 0.6667, 0.4457], ["Ga", 0.3333, 1.0, 0.4457], ["Ga", 0.1667, 0.1667, 0.4457], ["Ga", 0.3333, 0.5, 0.4457], ["Ga", 0.5, 0.8333, 0.4457], ["Ga", 0.5, 0.3333, 0.4457], ["Ga", 0.6667, 0.6667, 0.4457], ["Ga", 0.8333, 1.0, 0.4457], ["Ga", 0.6667, 0.1667, 0.4457], ["Ga", 0.8333, 0.5, 0.4457], ["Ga", 0.0, 0.8333, 0.4457], ["Ga", 1.0, 0.3333, 0.4457], ["N", 0.0, 0.5, 0.4316], ["N", 0.1667, 0.8333, 0.4316], ["N", 0.0, 0.0, 0.4316], ["N", 0.1667, 0.3333, 0.4316], ["N", 0.3333, 0.6667, 0.4316], ["N", 0.3333, 0.1667, 0.4316], ["N", 0.5, 0.5, 0.4316], ["N", 0.6667, 0.8333, 0.4316], ["N", 0.5, 0.0, 0.4316], ["N", 0.6667, 0.3333, 0.4316], ["N", 0.8333, 0.6667, 0.4316], ["N", 0.8333, 0.1667, 0.4316], ["Ga", 0.0, 0.5, 0.3886], ["Ga", 0.1667, 0.8333, 0.3886], ["Ga", 0.0, 0.0, 0.3886], ["Ga", 0.1667, 0.3333, 0.3886], ["Ga", 0.3333, 0.6667, 0.3886], ["Ga", 0.3333, 0.1667, 0.3886], ["Ga", 0.5, 0.5, 0.3886], ["Ga", 0.6667, 0.8333, 0.3886], ["Ga", 0.5, 0.0, 0.3886], ["Ga", 0.6667, 0.3333, 0.3886], ["Ga", 0.8333, 0.6667, 0.3886], ["Ga", 0.8333, 0.1667, 0.3886], ["N", 0.1667, 0.6667, 0.3745], ["N", 0.3333, 1.0, 0.3745], ["N", 0.1667, 0.1667, 0.3745], ["N", 0.3333, 0.5, 0.3745], ["N", 0.5, 0.8333, 0.3745], ["N", 0.5, 0.3333, 0.3745], ["N", 0.6667, 0.6667, 0.3745], ["N", 0.8333, 1.0, 0.3745], ["N", 0.6667, 0.1667, 0.3745], ["N", 0.8333, 0.5, 0.3745], ["N", 0.0, 0.8333, 0.3745], ["N", 1.0, 0.3333, 0.3745], ["H", 0.3333, 1.0, 0.3521], ["H", 0.1667, 0.1667, 0.3521], ["H", 0.3333, 0.5, 0.3521], ["H", 0.5, 0.8333, 0.3521], ["H", 0.6667, 0.6667, 0.3521], ["H", 0.6667, 0.1667, 0.3521], ["H", 0.8333, 0.5, 0.3521], ["H", 0.0, 0.8333, 0.3521], ["H", 1.0, 0.3333, 0.3521], ["Ga", 0.9996, 0.4992, 0.9995], ["Ga", 0.1645, 0.8309, 0.0002], ["Ga", 0.9989, 0.995, 0.0029], ["Ga", 0.1626, 0.3285, 0.9987], ["Ga", 0.3297, 0.6642, 0.0041], ["Ga", 0.3317, 0.1649, 0.0019], ["Ga", 0.4984, 0.4997, 0.9996], ["Ga", 0.6652, 0.8301, 0.9997], ["Ga", 0.499, 0.9993, 0.0015], ["Ga", 0.6652, 0.3331, 0.9945], ["Ga", 0.8334, 0.6632, 0.9994], ["Ga", 0.8319, 0.1625, 0.0003], ["N", 0.1603, 0.665, 0.0156], ["N", 0.3317, 0.9969, 0.0145], ["N", 0.1652, 0.164, 0.0149], ["N", 0.3294, 0.4945, 0.0143], ["N", 0.5013, 0.8333, 0.0146], ["N", 0.5015, 0.3328, 0.0134], ["N", 0.668, 0.6659, 0.0134], ["N", 0.8303, 0.9956, 0.0148], ["N", 0.6669, 0.1689, 0.0127], ["N", 0.8299, 0.4954, 0.0128], ["N", 0.9976, 0.828, 0.0147], ["N", 0.9967, 0.3316, 0.0136], ["Ga", 0.1646, 0.6663, 0.0578], ["Ga", 0.3329, 0.9993, 0.0574], ["Ga", 0.1668, 0.167, 0.0575], ["Ga", 0.3328, 0.4981, 0.0571], ["Ga", 0.501, 0.8339, 0.0575], ["Ga", 0.5016, 0.3338, 0.0564], ["Ga", 0.6673, 0.6667, 0.0567], ["Ga", 0.8324, 0.9994, 0.0575], ["Ga", 0.6673, 0.1686, 0.0563], ["Ga", 0.8323, 0.4987, 0.056], ["Ga", 0.9996, 0.8319, 0.0574], ["Ga", 1.0, 0.3336, 0.0567], ["N", 0.0, 0.5, 0.0712], ["N", 0.1667, 0.8333, 0.0712], ["N", 0.0, 0.0, 0.0712], ["N", 0.1667, 0.3333, 0.0712], ["N", 0.3333, 0.6667, 0.0712], ["N", 0.3333, 0.1667, 0.0712], ["N", 0.5, 0.5, 0.0712], ["N", 0.6667, 0.8333, 0.0712], ["N", 0.5, 0.0, 0.0712], ["N", 0.6667, 0.3333, 0.0712], ["N", 0.8333, 0.6667, 0.0712], ["N", 0.8333, 0.1667, 0.0712], ["Ga", 0.0, 0.5, 0.1142], ["Ga", 0.1667, 0.8333, 0.1142], ["Ga", 0.0, 0.0, 0.1142], ["Ga", 0.1667, 0.3333, 0.1142], ["Ga", 0.3333, 0.6667, 0.1142], ["Ga", 0.3333, 0.1667, 0.1142], ["Ga", 0.5, 0.5, 0.1142], ["Ga", 0.6667, 0.8333, 0.1142], ["Ga", 0.5, 0.0, 0.1142], ["Ga", 0.6667, 0.3333, 0.1142], ["Ga", 0.8333, 0.6667, 0.1142], ["Ga", 0.8333, 0.1667, 0.1142], ["N", 0.1667, 0.6667, 0.1283], ["N", 0.3333, 1.0, 0.1283], ["N", 0.1667, 0.1667, 0.1283], ["N", 0.3333, 0.5, 0.1283], ["N", 0.5, 0.8333, 0.1283], ["N", 0.5, 0.3333, 0.1283], ["N", 0.6667, 0.6667, 0.1283], ["N", 0.8333, 1.0, 0.1283], ["N", 0.6667, 0.1667, 0.1283], ["N", 0.8333, 0.5, 0.1283], ["N", 0.0, 0.8333, 0.1283], ["N", 1.0, 0.3333, 0.1283], ["Ga", 0.1667, 0.6667, 0.1714], ["Ga", 0.3333, 1.0, 0.1714], ["Ga", 0.1667, 0.1667, 0.1714], ["Ga", 0.3333, 0.5, 0.1714], ["Ga", 0.5, 0.8333, 0.1714], ["Ga", 0.5, 0.3333, 0.1714], ["Ga", 0.6667, 0.6667, 0.1714], ["Ga", 0.8333, 1.0, 0.1714], ["Ga", 0.6667, 0.1667, 0.1714], ["Ga", 0.8333, 0.5, 0.1714], ["Ga", 0.0, 0.8333, 0.1714], ["Ga", 1.0, 0.3333, 0.1714], ["N", 0.0, 0.5, 0.1854], ["N", 0.1667, 0.8333, 0.1854], ["N", 0.0, 0.0, 0.1854], ["N", 0.1667, 0.3333, 0.1854], ["N", 0.3333, 0.6667, 0.1854], ["N", 0.3333, 0.1667, 0.1854], ["N", 0.5, 0.5, 0.1854], ["N", 0.6667, 0.8333, 0.1854], ["N", 0.5, 0.0, 0.1854], ["N", 0.6667, 0.3333, 0.1854], ["N", 0.8333, 0.6667, 0.1854], ["N", 0.8333, 0.1667, 0.1854], ["Ga", 0.0, 0.5, 0.2285], ["Ga", 0.1667, 0.8333, 0.2285], ["Ga", 0.0, 0.0, 0.2285], ["Ga", 0.1667, 0.3333, 0.2285], ["Ga", 0.3333, 0.6667, 0.2285], ["Ga", 0.3333, 0.1667, 0.2285], ["Ga", 0.5, 0.5, 0.2285], ["Ga", 0.6667, 0.8333, 0.2285], ["Ga", 0.5, 0.0, 0.2285], ["Ga", 0.6667, 0.3333, 0.2285], ["Ga", 0.8333, 0.6667, 0.2285], ["Ga", 0.8333, 0.1667, 0.2285], ["N", 0.1667, 0.6667, 0.2426], ["N", 0.3333, 1.0, 0.2426], ["N", 0.1667, 0.1667, 0.2426], ["N", 0.3333, 0.5, 0.2426], ["N", 0.5, 0.8333, 0.2426], ["N", 0.5, 0.3333, 0.2426], ["N", 0.6667, 0.6667, 0.2426], ["N", 0.8333, 1.0, 0.2426], ["N", 0.6667, 0.1667, 0.2426], ["N", 0.8333, 0.5, 0.2426], ["N", 0.0, 0.8333, 0.2426], ["N", 1.0, 0.3333, 0.2426], ["H", 0.3333, 1.0, 0.265], ["H", 0.1667, 0.1667, 0.265], ["H", 0.3333, 0.5, 0.265], ["H", 0.5, 0.8333, 0.265], ["H", 0.6667, 0.6667, 0.265], ["H", 0.6667, 0.1667, 0.265], ["H", 0.8333, 0.5, 0.265], ["H", 0.0, 0.8333, 0.265], ["H", 1.0, 0.3333, 0.265], ["O", 0.0044, 0.5009, 0.6629], ["O", 0.5843, 0.7111, 0.7077], ["N", 0.7308, 0.1457, 0.9051], ["O", 0.0405, 0.6953, 0.9106], ["O", 0.1626, 0.4092, 0.8244], ["Zr", 0.4985, 0.1284, 0.7443], ["Zr", 0.9827, 0.9599, 0.83], ["Al", 0.5564, 0.4594, 0.8616], ["O", 0.3797, 0.3444, 0.7839], ["O", 0.7239, 0.2655, 0.724], ["O", 0.0312, 0.5669, 0.8547], ["O", 0.0956, 0.4459, 0.8988], ["Al", 0.6754, 0.2677, 0.917], ["Zr", 0.5699, 0.6576, 0.9276], ["N", 0.8064, 0.9241, 0.8505], ["O", 0.8233, 0.429, 0.9028], ["O", 0.1373, 0.1383, 0.8561], ["Al", 0.0091, 0.16, 0.7685], ["O", 0.8901, 0.278, 0.8501], ["O", 0.8417, 0.543, 0.7541], ["O", 0.6402, 0.8403, 0.769], ["O", 0.362, 0.6356, 0.8594], ["Zr", 0.2787, 0.455, 0.8865], ["O", 0.5061, 0.013, 0.9598], ["O", 0.2938, 0.796, 0.6916], ["O", 0.8598, 0.8359, 0.7988], ["O", 0.6784, 0.3303, 0.6604], ["O", 0.3426, 0.1616, 0.9609], ["O", 0.2781, 0.2861, 0.9078], ["O", 0.0058, 0.436, 0.7404], ["Al", 0.9834, 0.3446, 0.8156], ["Zr", 0.2371, 0.6434, 0.828], ["Al", 0.9455, 0.4174, 0.8779], ["O", 0.1244, 0.8444, 0.654], ["Al", 0.082, 0.7306, 0.872], ["O", 0.2635, 0.6713, 0.751], ["O", 0.3654, 0.1756, 0.6563], ["Al", 0.849, 0.6158, 0.7186], ["Zr", 0.0771, 0.6432, 0.7618], ["O", 0.5058, 0.9404, 0.7304], ["Zr", 0.4348, 0.8169, 0.769], ["O", 0.4886, 0.1817, 0.9114], ["Al", 0.3192, 0.4742, 0.6765], ["O", 0.827, 0.1181, 0.9598], ["Zr", 0.2586, 0.2751, 0.8206], ["O", 0.9636, 0.0142, 0.7457], ["Al", 0.8961, 0.0927, 0.6784], ["O", 0.2625, 0.7916, 0.8619], ["O", 0.1705, 0.9882, 0.9085], ["Zr", 0.8215, 0.3509, 0.7629], ["Al", 0.3199, 0.2805, 0.7444], ["O", 0.3822, 0.4074, 0.8516], ["Zr", 0.752, 0.8643, 0.7317], ["O", 0.2202, 0.776, 0.7988], ["Al", 0.5634, 0.406, 0.7748], ["Zr", 0.514, 0.1589, 0.8212], ["O", 0.5031, 0.5028, 0.66], ["Zr", 0.3058, 0.9817, 0.6766], ["O", 0.438, 0.7138, 0.8065], ["O", 0.9777, 0.8077, 0.8605], ["N", 0.282, 0.0945, 0.7525], ["O", 0.8193, 0.1727, 0.6558], ["Al", 0.1443, 0.1238, 0.8942], ["O", 0.6477, 0.8238, 0.9577], ["O", 0.091, 0.8402, 0.7638], ["O", 0.5687, 0.3203, 0.8469], ["Zr", 0.5042, 0.8353, 0.6855], ["Al", 0.4001, 0.7725, 0.8858], ["O", 0.1353, 0.9536, 0.7015], ["Al", 0.9889, 0.1371, 0.9463], ["O", 0.1569, 0.2898, 0.7489], ["O", 0.3396, 0.8375, 0.9156], ["O", 0.2139, 0.5145, 0.7014], ["N", 0.972, 0.0048, 0.6601], ["O", 0.8304, 0.706, 0.6582], ["Al", 0.1017, 0.9689, 0.7383], ["N", 0.6794, 0.3602, 0.9522], ["O", 0.0209, 0.6447, 0.7118], ["Zr", 0.6446, 0.9896, 0.9353], ["O", 0.7911, 0.7612, 0.9089], ["Al", 0.9867, 0.8609, 0.6754], ["O", 0.9667, 0.2456, 0.701], ["O", 0.6386, 0.799, 0.6567], ["O", 0.9834, 0.0775, 0.9104], ["O", 0.7456, 0.986, 0.7017], ["O", 0.071, 0.1303, 0.8013], ["Zr", 0.1896, 0.6302, 0.9323], ["Al", 0.1028, 0.3718, 0.7227], ["Zr", 0.4573, 0.336, 0.9348], ["O", 0.1943, 0.3441, 0.6551], ["O", 0.4875, 0.9729, 0.6573], ["O", 0.3008, 0.6751, 0.9659], ["O", 0.5879, 0.0479, 0.8406], ["Al", 0.7992, 0.7716, 0.8706], ["O", 0.9875, 0.9829, 0.9621], ["Al", 0.1447, 0.6247, 0.6893], ["O", 0.1256, 0.2897, 0.96], ["Zr", 0.8349, 0.3232, 0.6834], ["O", 0.3615, 0.649, 0.6589], ["O", 0.8632, 0.6664, 0.9577], ["Zr", 0.7376, 0.062, 0.866], ["Zr", 0.6556, 0.7352, 0.8076], ["O", 0.6289, 0.5748, 0.787], ["O", 0.4534, 0.138, 0.7023], ["O", 0.4344, 0.9966, 0.7823], ["Zr", 0.5084, 0.338, 0.6891], ["O", 0.3454, 0.3613, 0.7058], ["N", 0.3705, 0.6152, 0.9142], ["Zr", 0.3342, 0.0018, 0.9337], ["O", 0.2971, 0.0816, 0.8164], ["O", 0.6887, 0.5275, 0.6992], ["Al", 0.2519, 0.9622, 0.7848], ["O", 0.1645, 0.8559, 0.9592], ["Zr", 0.9845, 0.8434, 0.9317], ["Al", 0.8545, 0.5125, 0.9402], ["O", 0.0015, 0.5144, 0.9577], ["O", 0.9927, 0.4912, 0.7962], ["O", 0.5123, 0.3385, 0.7383], ["N", 0.6204, 0.2746, 0.7837], ["O", 0.9031, 0.2254, 0.7844], ["O", 0.8726, 0.7868, 0.7135], ["N", 0.5053, 0.51, 0.9584], ["Al", 0.6614, 0.6607, 0.6761], ["O", 0.6686, 0.6331, 0.8496], ["O", 0.5867, 0.8702, 0.8949], ["O", 0.5488, 0.4874, 0.9002]]}, "structure_after_r2scan": {"lattice_angstrom": [[9.567, 5.524, 0.0], [-9.567, 5.524, 0.0], [0.0, 0.0, 45.47]], "sites_fractional": [["Ga", 0.0048, 0.5027, 0.6197], ["Ga", 0.1597, 0.8347, 0.6145], ["Ga", 0.998, 0.0062, 0.6197], ["Ga", 0.1698, 0.334, 0.6167], ["Ga", 0.341, 0.6663, 0.6182], ["Ga", 0.3341, 0.1713, 0.6167], ["Ga", 0.5005, 0.5017, 0.6168], ["Ga", 0.6677, 0.8337, 0.6168], ["Ga", 0.5012, 0.9994, 0.6164], ["Ga", 0.6683, 0.3348, 0.6187], ["Ga", 0.8361, 0.6741, 0.6177], ["Ga", 0.8317, 0.1683, 0.6148], ["N", 0.1705, 0.668, 0.6051], ["N", 0.3338, 0.0009, 0.6032], ["N", 0.1667, 0.1662, 0.6026], ["N", 0.3371, 0.5022, 0.602], ["N", 0.501, 0.8339, 0.6026], ["N", 0.5047, 0.3375, 0.6035], ["N", 0.6671, 0.6662, 0.6029], ["N", 0.8307, 0.0019, 0.6025], ["N", 0.6645, 0.1691, 0.603], ["N", 0.8375, 0.5039, 0.6053], ["N", 0.9961, 0.8382, 0.6018], ["N", 0.0012, 0.337, 0.6035], ["Ga", 0.1674, 0.6661, 0.5608], ["Ga", 0.3337, 0.0005, 0.5601], ["Ga", 0.166, 0.1658, 0.5602], ["Ga", 0.3341, 0.5004, 0.5598], ["Ga", 0.5001, 0.833, 0.56], ["Ga", 0.5009, 0.3342, 0.5603], ["Ga", 0.6668, 0.6665, 0.5601], ["Ga", 0.8334, 0.9997, 0.56], ["Ga", 0.6661, 0.1671, 0.5599], ["Ga", 0.8342, 0.5009, 0.5612], ["Ga", 0.9985, 0.8345, 0.5597], ["Ga", 0.0008, 0.3345, 0.5603], ["N", 0.0, 0.5, 0.5459], ["N", 0.1667, 0.8333, 0.5459], ["N", 0.0, 0.0, 0.5459], ["N", 0.1667, 0.3333, 0.5459], ["N", 0.3333, 0.6667, 0.5459], ["N", 0.3333, 0.1667, 0.5459], ["N", 0.5, 0.5, 0.5459], ["N", 0.6667, 0.8333, 0.5459], ["N", 0.5, 0.0, 0.5459], ["N", 0.6667, 0.3333, 0.5459], ["N", 0.8333, 0.6667, 0.5459], ["N", 0.8333, 0.1667, 0.5459], ["Ga", 0.0, 0.5, 0.5028], ["Ga", 0.1667, 0.8333, 0.5028], ["Ga", 0.0, 0.0, 0.5028], ["Ga", 0.1667, 0.3333, 0.5028], ["Ga", 0.3333, 0.6667, 0.5028], ["Ga", 0.3333, 0.1667, 0.5028], ["Ga", 0.5, 0.5, 0.5028], ["Ga", 0.6667, 0.8333, 0.5028], ["Ga", 0.5, 0.0, 0.5028], ["Ga", 0.6667, 0.3333, 0.5028], ["Ga", 0.8333, 0.6667, 0.5028], ["Ga", 0.8333, 0.1667, 0.5028], ["N", 0.1667, 0.6667, 0.4887], ["N", 0.3333, 1.0, 0.4887], ["N", 0.1667, 0.1667, 0.4887], ["N", 0.3333, 0.5, 0.4887], ["N", 0.5, 0.8333, 0.4887], ["N", 0.5, 0.3333, 0.4887], ["N", 0.6667, 0.6667, 0.4887], ["N", 0.8333, 1.0, 0.4887], ["N", 0.6667, 0.1667, 0.4887], ["N", 0.8333, 0.5, 0.4887], ["N", 0.0, 0.8333, 0.4887], ["N", 1.0, 0.3333, 0.4887], ["Ga", 0.1667, 0.6667, 0.4457], ["Ga", 0.3333, 1.0, 0.4457], ["Ga", 0.1667, 0.1667, 0.4457], ["Ga", 0.3333, 0.5, 0.4457], ["Ga", 0.5, 0.8333, 0.4457], ["Ga", 0.5, 0.3333, 0.4457], ["Ga", 0.6667, 0.6667, 0.4457], ["Ga", 0.8333, 1.0, 0.4457], ["Ga", 0.6667, 0.1667, 0.4457], ["Ga", 0.8333, 0.5, 0.4457], ["Ga", 0.0, 0.8333, 0.4457], ["Ga", 1.0, 0.3333, 0.4457], ["N", 0.0, 0.5, 0.4316], ["N", 0.1667, 0.8333, 0.4316], ["N", 0.0, 0.0, 0.4316], ["N", 0.1667, 0.3333, 0.4316], ["N", 0.3333, 0.6667, 0.4316], ["N", 0.3333, 0.1667, 0.4316], ["N", 0.5, 0.5, 0.4316], ["N", 0.6667, 0.8333, 0.4316], ["N", 0.5, 0.0, 0.4316], ["N", 0.6667, 0.3333, 0.4316], ["N", 0.8333, 0.6667, 0.4316], ["N", 0.8333, 0.1667, 0.4316], ["Ga", 0.0, 0.5, 0.3886], ["Ga", 0.1667, 0.8333, 0.3886], ["Ga", 0.0, 0.0, 0.3886], ["Ga", 0.1667, 0.3333, 0.3886], ["Ga", 0.3333, 0.6667, 0.3886], ["Ga", 0.3333, 0.1667, 0.3886], ["Ga", 0.5, 0.5, 0.3886], ["Ga", 0.6667, 0.8333, 0.3886], ["Ga", 0.5, 0.0, 0.3886], ["Ga", 0.6667, 0.3333, 0.3886], ["Ga", 0.8333, 0.6667, 0.3886], ["Ga", 0.8333, 0.1667, 0.3886], ["N", 0.1667, 0.6667, 0.3745], ["N", 0.3333, 1.0, 0.3745], ["N", 0.1667, 0.1667, 0.3745], ["N", 0.3333, 0.5, 0.3745], ["N", 0.5, 0.8333, 0.3745], ["N", 0.5, 0.3333, 0.3745], ["N", 0.6667, 0.6667, 0.3745], ["N", 0.8333, 1.0, 0.3745], ["N", 0.6667, 0.1667, 0.3745], ["N", 0.8333, 0.5, 0.3745], ["N", 0.0, 0.8333, 0.3745], ["N", 1.0, 0.3333, 0.3745], ["H", 0.3333, 1.0, 0.3521], ["H", 0.1667, 0.1667, 0.3521], ["H", 0.3333, 0.5, 0.3521], ["H", 0.5, 0.8333, 0.3521], ["H", 0.6667, 0.6667, 0.3521], ["H", 0.6667, 0.1667, 0.3521], ["H", 0.8333, 0.5, 0.3521], ["H", 0.0, 0.8333, 0.3521], ["H", 1.0, 0.3333, 0.3521], ["Ga", 0.0014, 0.5, 0.9993], ["Ga", 0.1664, 0.8321, 0.0001], ["Ga", 0.9995, 0.9962, 0.0019], ["Ga", 0.1631, 0.3288, 0.9987], ["Ga", 0.3309, 0.6651, 0.0036], ["Ga", 0.3329, 0.1659, 0.0016], ["Ga", 0.4995, 0.5006, 0.999], ["Ga", 0.6663, 0.8308, 0.9994], ["Ga", 0.5, 0.0002, 0.0014], ["Ga", 0.6657, 0.3331, 0.9948], ["Ga", 0.8346, 0.6634, 0.9996], ["Ga", 0.8325, 0.1629, 0.0002], ["N", 0.1618, 0.6659, 0.0154], ["N", 0.333, 0.9981, 0.0144], ["N", 0.1659, 0.1639, 0.0146], ["N", 0.3305, 0.4954, 0.014], ["N", 0.5024, 0.834, 0.0144], ["N", 0.5024, 0.3337, 0.0133], ["N", 0.6693, 0.6668, 0.0133], ["N", 0.8317, 0.9961, 0.0146], ["N", 0.6679, 0.169, 0.0128], ["N", 0.8316, 0.4961, 0.0128], ["N", 0.9991, 0.8297, 0.0143], ["N", 0.9975, 0.3322, 0.0135], ["Ga", 0.1648, 0.6664, 0.0576], ["Ga", 0.333, 0.9996, 0.0573], ["Ga", 0.1668, 0.1669, 0.0573], ["Ga", 0.3328, 0.4982, 0.0569], ["Ga", 0.5012, 0.834, 0.0574], ["Ga", 0.5017, 0.334, 0.0563], ["Ga", 0.6673, 0.6668, 0.0566], ["Ga", 0.8327, 0.9994, 0.0572], ["Ga", 0.6675, 0.1686, 0.0563], ["Ga", 0.8326, 0.4987, 0.0561], ["Ga", 0.9997, 0.8324, 0.0572], ["Ga", 0.9999, 0.3336, 0.0566], ["N", 0.0, 0.5, 0.0712], ["N", 0.1667, 0.8333, 0.0712], ["N", 0.0, 0.0, 0.0712], ["N", 0.1667, 0.3333, 0.0712], ["N", 0.3333, 0.6667, 0.0712], ["N", 0.3333, 0.1667, 0.0712], ["N", 0.5, 0.5, 0.0712], ["N", 0.6667, 0.8333, 0.0712], ["N", 0.5, 0.0, 0.0712], ["N", 0.6667, 0.3333, 0.0712], ["N", 0.8333, 0.6667, 0.0712], ["N", 0.8333, 0.1667, 0.0712], ["Ga", 0.0, 0.5, 0.1142], ["Ga", 0.1667, 0.8333, 0.1142], ["Ga", 0.0, 0.0, 0.1142], ["Ga", 0.1667, 0.3333, 0.1142], ["Ga", 0.3333, 0.6667, 0.1142], ["Ga", 0.3333, 0.1667, 0.1142], ["Ga", 0.5, 0.5, 0.1142], ["Ga", 0.6667, 0.8333, 0.1142], ["Ga", 0.5, 0.0, 0.1142], ["Ga", 0.6667, 0.3333, 0.1142], ["Ga", 0.8333, 0.6667, 0.1142], ["Ga", 0.8333, 0.1667, 0.1142], ["N", 0.1667, 0.6667, 0.1283], ["N", 0.3333, 1.0, 0.1283], ["N", 0.1667, 0.1667, 0.1283], ["N", 0.3333, 0.5, 0.1283], ["N", 0.5, 0.8333, 0.1283], ["N", 0.5, 0.3333, 0.1283], ["N", 0.6667, 0.6667, 0.1283], ["N", 0.8333, 1.0, 0.1283], ["N", 0.6667, 0.1667, 0.1283], ["N", 0.8333, 0.5, 0.1283], ["N", 0.0, 0.8333, 0.1283], ["N", 1.0, 0.3333, 0.1283], ["Ga", 0.1667, 0.6667, 0.1714], ["Ga", 0.3333, 1.0, 0.1714], ["Ga", 0.1667, 0.1667, 0.1714], ["Ga", 0.3333, 0.5, 0.1714], ["Ga", 0.5, 0.8333, 0.1714], ["Ga", 0.5, 0.3333, 0.1714], ["Ga", 0.6667, 0.6667, 0.1714], ["Ga", 0.8333, 1.0, 0.1714], ["Ga", 0.6667, 0.1667, 0.1714], ["Ga", 0.8333, 0.5, 0.1714], ["Ga", 0.0, 0.8333, 0.1714], ["Ga", 1.0, 0.3333, 0.1714], ["N", 0.0, 0.5, 0.1854], ["N", 0.1667, 0.8333, 0.1854], ["N", 0.0, 0.0, 0.1854], ["N", 0.1667, 0.3333, 0.1854], ["N", 0.3333, 0.6667, 0.1854], ["N", 0.3333, 0.1667, 0.1854], ["N", 0.5, 0.5, 0.1854], ["N", 0.6667, 0.8333, 0.1854], ["N", 0.5, 0.0, 0.1854], ["N", 0.6667, 0.3333, 0.1854], ["N", 0.8333, 0.6667, 0.1854], ["N", 0.8333, 0.1667, 0.1854], ["Ga", 0.0, 0.5, 0.2285], ["Ga", 0.1667, 0.8333, 0.2285], ["Ga", 0.0, 0.0, 0.2285], ["Ga", 0.1667, 0.3333, 0.2285], ["Ga", 0.3333, 0.6667, 0.2285], ["Ga", 0.3333, 0.1667, 0.2285], ["Ga", 0.5, 0.5, 0.2285], ["Ga", 0.6667, 0.8333, 0.2285], ["Ga", 0.5, 0.0, 0.2285], ["Ga", 0.6667, 0.3333, 0.2285], ["Ga", 0.8333, 0.6667, 0.2285], ["Ga", 0.8333, 0.1667, 0.2285], ["N", 0.1667, 0.6667, 0.2426], ["N", 0.3333, 1.0, 0.2426], ["N", 0.1667, 0.1667, 0.2426], ["N", 0.3333, 0.5, 0.2426], ["N", 0.5, 0.8333, 0.2426], ["N", 0.5, 0.3333, 0.2426], ["N", 0.6667, 0.6667, 0.2426], ["N", 0.8333, 1.0, 0.2426], ["N", 0.6667, 0.1667, 0.2426], ["N", 0.8333, 0.5, 0.2426], ["N", 0.0, 0.8333, 0.2426], ["N", 1.0, 0.3333, 0.2426], ["H", 0.3333, 1.0, 0.265], ["H", 0.1667, 0.1667, 0.265], ["H", 0.3333, 0.5, 0.265], ["H", 0.5, 0.8333, 0.265], ["H", 0.6667, 0.6667, 0.265], ["H", 0.6667, 0.1667, 0.265], ["H", 0.8333, 0.5, 0.265], ["H", 0.0, 0.8333, 0.265], ["H", 1.0, 0.3333, 0.265], ["O", 0.0086, 0.5026, 0.6629], ["O", 0.591, 0.7149, 0.7077], ["N", 0.7263, 0.1442, 0.9055], ["O", 0.0515, 0.7024, 0.9098], ["O", 0.17, 0.4133, 0.8259], ["Zr", 0.5071, 0.1339, 0.7441], ["Zr", 0.9874, 0.9623, 0.8295], ["Al", 0.562, 0.4622, 0.8614], ["O", 0.3863, 0.3477, 0.784], ["O", 0.7312, 0.2707, 0.7245], ["O", 0.0334, 0.5693, 0.8542], ["O", 0.1001, 0.4535, 0.8987], ["Al", 0.6751, 0.2683, 0.9171], ["Zr", 0.576, 0.66, 0.9269], ["N", 0.8128, 0.9262, 0.8505], ["O", 0.8265, 0.4299, 0.9034], ["O", 0.143, 0.1373, 0.8559], ["Al", 0.0164, 0.1651, 0.7688], ["O", 0.8967, 0.2826, 0.8508], ["O", 0.8504, 0.5485, 0.7545], ["O", 0.644, 0.8445, 0.7688], ["O", 0.3726, 0.6412, 0.8588], ["Zr", 0.2806, 0.4589, 0.8854], ["O", 0.5053, 0.0151, 0.9599], ["O", 0.2973, 0.7968, 0.691], ["O", 0.8635, 0.8424, 0.7979], ["O", 0.684, 0.3329, 0.6604], ["O", 0.3441, 0.1642, 0.9607], ["O", 0.2813, 0.2911, 0.9073], ["O", 0.0127, 0.4407, 0.7403], ["Al", 0.9921, 0.3503, 0.8165], ["Zr", 0.247, 0.6467, 0.8276], ["Al", 0.9496, 0.4234, 0.8779], ["O", 0.1296, 0.8494, 0.654], ["Al", 0.0881, 0.7333, 0.871], ["O", 0.2697, 0.6788, 0.7495], ["O", 0.369, 0.1759, 0.6563], ["Al", 0.8546, 0.6199, 0.7189], ["Zr", 0.0847, 0.6487, 0.7619], ["O", 0.5091, 0.9442, 0.7301], ["Zr", 0.4393, 0.8214, 0.7686], ["O", 0.4887, 0.184, 0.9112], ["Al", 0.3232, 0.4759, 0.6763], ["O", 0.8248, 0.1172, 0.9598], ["Zr", 0.2679, 0.2734, 0.821], ["O", 0.9706, 0.0196, 0.7458], ["Al", 0.9015, 0.0963, 0.6786], ["O", 0.2688, 0.7928, 0.8615], ["O", 0.1688, 0.993, 0.9092], ["Zr", 0.83, 0.3569, 0.7634], ["Al", 0.3269, 0.2849, 0.7444], ["O", 0.3877, 0.4097, 0.8519], ["Zr", 0.7583, 0.8686, 0.7319], ["O", 0.2304, 0.7803, 0.798], ["Al", 0.5698, 0.4096, 0.7749], ["Zr", 0.5233, 0.1606, 0.8211], ["O", 0.5091, 0.5051, 0.6599], ["Zr", 0.3099, 0.9844, 0.6774], ["O", 0.4407, 0.7121, 0.8054], ["O", 0.9831, 0.8083, 0.8592], ["N", 0.2901, 0.0989, 0.7524], ["O", 0.8247, 0.1768, 0.656], ["Al", 0.1443, 0.1288, 0.8943], ["O", 0.6488, 0.8234, 0.9574], ["O", 0.098, 0.8458, 0.764], ["O", 0.5734, 0.3233, 0.8461], ["Zr", 0.5078, 0.8361, 0.6852], ["Al", 0.4077, 0.7745, 0.8857], ["O", 0.1392, 0.9562, 0.7018], ["Al", 0.9872, 0.1397, 0.9455], ["O", 0.1638, 0.2948, 0.7491], ["O", 0.3507, 0.8453, 0.9151], ["O", 0.2187, 0.5168, 0.7012], ["N", 0.9751, 0.0069, 0.6601], ["O", 0.8348, 0.7086, 0.6581], ["Al", 0.1087, 0.9745, 0.7386], ["N", 0.6792, 0.3577, 0.9526], ["O", 0.0249, 0.6473, 0.7117], ["Zr", 0.6415, 0.9882, 0.9351], ["O", 0.8003, 0.7649, 0.9084], ["Al", 0.9911, 0.8639, 0.6755], ["O", 0.9714, 0.2486, 0.7014], ["O", 0.6435, 0.8022, 0.6566], ["O", 0.9846, 0.0975, 0.9085], ["O", 0.7517, 0.9902, 0.7021], ["O", 0.0792, 0.1354, 0.8015], ["Zr", 0.1925, 0.6328, 0.9317], ["Al", 0.1085, 0.375, 0.7227], ["Zr", 0.457, 0.3375, 0.9344], ["O", 0.1978, 0.3466, 0.655], ["O", 0.4915, 0.9739, 0.6573], ["O", 0.3029, 0.6758, 0.9653], ["O", 0.6026, 0.0533, 0.8402], ["Al", 0.8061, 0.7734, 0.87], ["O", 0.9869, 0.9838, 0.9606], ["Al", 0.1484, 0.6263, 0.6896], ["O", 0.1244, 0.289, 0.9602], ["Zr", 0.8402, 0.3268, 0.6837], ["O", 0.368, 0.6503, 0.6586], ["O", 0.8652, 0.6638, 0.9578], ["Zr", 0.7481, 0.0665, 0.8667], ["Zr", 0.6603, 0.7384, 0.8073], ["O", 0.6347, 0.579, 0.7864], ["O", 0.4616, 0.1427, 0.7021], ["O", 0.4432, 0.0026, 0.7823], ["Zr", 0.5146, 0.3422, 0.6891], ["O", 0.3512, 0.3651, 0.7056], ["N", 0.3744, 0.6174, 0.9135], ["Zr", 0.3356, 0.004, 0.9333], ["O", 0.3059, 0.0874, 0.8162], ["O", 0.695, 0.5308, 0.6993], ["Al", 0.2609, 0.9685, 0.7844], ["O", 0.1677, 0.8558, 0.9591], ["Zr", 0.9883, 0.8388, 0.932], ["Al", 0.853, 0.5071, 0.9412], ["O", 0.0046, 0.5156, 0.9576], ["O", 0.0049, 0.4971, 0.7963], ["O", 0.519, 0.3437, 0.7383], ["N", 0.6277, 0.2789, 0.7836], ["O", 0.9119, 0.2316, 0.785], ["O", 0.8769, 0.7896, 0.7133], ["N", 0.5085, 0.5128, 0.9579], ["Al", 0.6671, 0.6644, 0.6761], ["O", 0.6743, 0.6355, 0.8493], ["O", 0.5943, 0.869, 0.8948], ["O", 0.5581, 0.4892, 0.9002]]}, "definitions": "The barrier for holes is the channel's valence edge less the insulator's, and that for electrons is the insulator's conduction edge less the channel's. By our own rule, the glass's valence edge passes over one filled level for every 20 anions, which in oxides usually puts it 0.2 to 0.7 eV under the highest, and with nitrogen can put it further. Its conduction edge passes over up to as many empty levels that are spread over fewer than ten atoms.", "run_times": ["r²SCAN and HSE06 on the channel's crystal (4 atoms): 11 s on 16 vCPUs (Intel Xeon).", "melt, quench and vibrations of the glass with PET-MAD, 6 runs (112 atoms): 887 to 1,583 s each on 4 vCPUs (AMD EPYC, Intel Xeon).", "r²SCAN relaxation of the glass in the DFT code, 6 runs (112 atoms): 114 to 957 s each on 16 vCPUs (AMD EPYC).", "levels of the glass in the DFT code, once with HSE06 and twice with dielectric-dependent PBE0, 6 runs (112 atoms): 192 to 459 s each on 16 vCPUs (AMD EPYC, Intel Xeon).", "melt and quench of the insulator on the channel with PET-MAD, 10 runs (294 atoms): 659 to 1,315 s each on 16 vCPUs (AMD EPYC, Intel Xeon).", "r²SCAN relaxation of the stack in the DFT code, 10 runs (384 atoms): 292 to 704 s each on 16 vCPUs (AMD EPYC)."]}